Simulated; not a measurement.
{"formula": "K7BaLu2B15O30", "space_group": "R32", "property": "relaxed structure and formation energy", "method": {"name": "r²SCAN", "program": "dft", "known_error": "On oxides and halides in our tests, it missed measured formation enthalpies by 0.07 eV per atom and volumes by 1% on average. Its competing phases and elements may have used any of our builds. Put on one zero, their energies agreed within 0.13 meV per atom in nine of ten, but about one magnetic run in fifty ended in another state."}, "notes": ["A learned potential took the relaxation's first steps, and DFT finished it. No distortion of lower symmetry was looked for, except any that an order of spins or orbitals brings, so the crystal may be unstable against one.", "The hull is built from a list of measured and predicted phases of these elements, in the same method. Most of those were relaxed by a learned potential and then loosely by DFT, which in a few left the potential's cell as it was.", "A label such as K1 counts that element's sites, in the structure's order.", "Our list of phases has no other structure of this formula, so none was compared.", "The gap in r²SCAN is typically 20 to 30% too narrow, by our tests."], "values": {"formation_energy_eV_per_atom": -2.73, "energy_above_hull_meV_per_atom": 4, "cohesive_energy_eV_per_atom": 6.27, "band_gap_eV": 4.91, "gap_is_direct": true, "least_direct_gap_eV": 4.91, "density_g_per_cm3": 3.07, "volume_Å3_per_atom": 13.82, "magnetic_order": "none", "dimensions_of_bonding": 3, "is_polar": false, "nearest_neighbours_Å": {"B–O": 1.33, "Lu–O": 2.18, "Ba–O": 2.67, "K–O": 2.67}, "neighbours": {"K1": "6 O at 2.67 Å", "K2": "8 O (6 at 2.78 to 2.85 and 2 at 3.44 Å) [4 more O at 3.71 to 3.81 Å]", "K3": "8 O at 2.79 to 3.17 Å [4 more O at 3.76 to 3.81 Å]", "Ba": "6 O at 2.67 Å", "Lu": "6 O (3 at 2.18 and 3 at 2.29 Å)", "B1": "4 O (2 at 1.46 and 2 at 1.47 Å)", "B2 and B3": "3 O at 1.33 to 1.41 Å", "O1 and O3": "2 B at 1.37 to 1.47 Å (124 to 125° apart) and 2 K at 2.67 to 2.93 Å", "O2": "2 B at 1.41 Å (122° apart) and 2 K at 3.17 and 3.44 Å", "O4": "1 B at 1.34 Å, 1 Lu at 2.29 Å, 1 Ba at 2.67 Å and 1 K at 2.78 Å", "O5": "1 B at 1.33 Å, 1 Lu at 2.18 Å and 2 K at 2.83 and 2.85 Å"}, "shortest_distances_of_other_pairs_Å": {"K–B": 3.24, "Ba–Lu": 3.63, "K–Lu": 3.87}, "lowest_mixture_of_other_formulas": [{"formula": "K2B4O7", "space_group": "P-1", "share_of_atoms": 0.709, "formation_energy_eV_per_atom": -2.569, "structure_is_from": "the Materials Project"}, {"formula": "KBaLu(BO3)2", "space_group": "R3m", "share_of_atoms": 0.2, "formation_energy_eV_per_atom": -3.049, "structure_is_from": "our own calculations"}, {"formula": "LuBO3", "space_group": "C2/c", "share_of_atoms": 0.091, "formation_energy_eV_per_atom": -3.334, "structure_is_by_analogy": true}], "energy_above_that_mixture_meV_per_atom": 4}, "measured": ["Measured at an unlisted temperature: a = 12.971 Å and c = 15.651 Å (Mutailipu et al., Journal of the American Chemical Society, 2017; COD 4126816). The relaxed volume is the same. In the measured cell, the relaxed fractional coordinates put every atom within 0.12 Å of its measured place.", "Measured: volume 13.82 Å³/atom (296 K, diffraction)."], "structure": {"cell": {"a": 12.936, "c": 15.73}, "sites": [["K", "3a", 0, 0, 0], ["K", "9d", 0.4892, 0, 0], ["K", "9e", 0.4649, 0, 0.5], ["Ba", "3b", 0, 0, 0.5], ["Lu", "6c", 0, 0, 0.2695], ["B", "9d", 0.7494, 0, 0], ["B", "18f", 0.0797, 0.544, 0.2869], ["B", "18f", 0.0998, 0.8713, 0.1312], ["O", "18f", 0.0047, 0.8179, 0.0761], ["O", "18f", 0.0086, 0.4756, 0.2183], ["O", "18f", 0.0356, 0.5964, 0.3408], ["O", "18f", 0.0364, 0.1448, 0.6318], ["O", "18f", 0.0634, 0.1652, 0.1976]], "relaxed_in": "r²SCAN", "before_relaxation": {"source": "a measured one from the Crystallography Open Database", "space_group": "R32", "cell": {"a": 12.971, "c": 15.651}, "sites": [["K", "3a", 0, 0, 0], ["K", "9d", 0.4879, 0, 0], ["K", "9e", 0.4625, 0, 0.5], ["Ba", "3b", 0, 0, 0.5], ["Lu", "6c", 0, 0, 0.2696], ["B", "9d", 0.7484, 0, 0], ["B", "18f", 0.0793, 0.547, 0.2854], ["B", "18f", 0.0984, 0.8693, 0.1319], ["O", "18f", 0.0063, 0.8197, 0.0768], ["O", "18f", 0.0107, 0.483, 0.213], ["O", "18f", 0.0342, 0.5959, 0.3411], ["O", "18f", 0.0414, 0.1459, 0.6314], ["O", "18f", 0.065, 0.1662, 0.1974]]}}, "notes_on_the_results": {"notes": ["Through its 6 O, Ba shares faces with 2 Lu, and corners with 6 B. Through its 6 O, Lu shares a face with 1 Ba, and corners with 6 B. Through its 4 O, B1 shares corners with 4 B (B–O–B 124 to 125°). Through its 3 O, B2 shares corners with 1 Ba, 1 Lu and 2 B (B–O–B 122 to 124°). Through its 3 O, B3 shares corners with 1 Lu and 2 B (B–O–B 122 to 125°). That count leaves out K.", "The formation energy is relative to bcc K, bcc Ba, hcp Lu (ferromagnetic in r²SCAN, unlike the real metal; the moments lower that metal by about 25 meV per Lu atom), α-rhombohedral B and O₂ molecules.", "The relaxed crystal is itself among the listed phases, and the Materials Project or the COD lists a sample in its space group.", "No moments survive from a start with parallel spins.", "The band gap is direct, at Γ."]}, "run_times": {"relaxation_and_ground_state": ["The learned potential PET-MAD, first guess at the structure, which DFT may not use (55 atoms): 21 s on 4 vCPUs (AMD EPYC).", "r²SCAN single point, 2 runs (55 atoms): 21 s (3×3×3 k-mesh, spin-polarised) and 22 s (54 k-points) on 16 vCPUs (AMD EPYC).", "r²SCAN relaxation (55 atoms, 3×3×3 k-mesh, 5 steps): 24 s on 16 vCPUs (AMD EPYC).", "r²SCAN single point with band energies, 3 runs (55 atoms, 3×3×3 k-mesh): from 14 s (bands at 3 k-points) to 27 s (bands at 27 k-points) on 16 vCPUs (AMD EPYC), summing to 58 s.", "Together these used 35 vCPU-minutes."]}}